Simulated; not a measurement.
{"formula": "Sn", "space_group": "Im-3m", "property": "Bader charges", "method": {"name": "r²SCAN, with Bader's analysis of the density", "program": "our DFT code", "known_error": "In our tests on over 100 crystals, our DFT code's and VASP's mean charges of an element differed by 0.01 e in the median, and by about 0.3 e at most, in perchlorates, where our DFT code's match a calculation with all the electrons."}, "notes": ["A Bader charge is not an oxidation state: in a salt it's usually smaller, and in an alloy it also counts how the atoms share the space.", "Our own script averages the atoms' charges, and gives any maximum of the density on a bond between two like atoms of a non-metal or metalloid to those atoms.", "Electrons between the atoms, as in an electride, count as an atom's unless the density has a maximum there.", "The values leave out spin–orbit coupling.", "The remaining notes are on the crystal's structure and ground state.", "r²SCAN puts grey tin, the reference for Sn, about 0.1 eV per atom too far below white tin, the metal (against the real difference in Mehl et al., arXiv:2010.07168). So a metal's formation energy can be about 0.1 eV too high for each Sn atom, as our fit to measured intermetallics also finds, with a wide scatter. That changes its energy above the hull only where elemental Sn is a competing phase."], "caution": "The crystal's structure or ground state is in some doubt; see the notes after the results.", "structure": {"cell": {"a": 3.772}, "sites": [["Sn", "2a", 0, 0, 0]], "relaxed_in": "r²SCAN", "starting_structure": "a calculated one from the Materials Project"}, "values": {"mean_charges_e": {"Sn": 0.0}, "mean_basin_volumes_Å3": {"Sn": 26.8}}, "ground_state": {"method": "r²SCAN", "program": "our DFT code", "energy_above_hull_meV_per_atom": 246, "magnetic_order": "none"}, "notes_on_the_results": {"notes": ["The remaining notes are on the crystal's structure and ground state.", "Another structure of this formula, a measured one (COD 9008568) in space group Fd-3m, lies 246 meV per atom below the crystal."]}, "run_times": {"this_property": ["Our DFT code, r²SCAN single point with Bader charges (1 atom, 20×20×20 k-mesh): 3 s on 4 vCPUs (AMD EPYC)."]}}